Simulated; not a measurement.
{"formula": "Co2FePdSe6", "space_group": "R3", "property": "magnetic ground state among collinear orders", "method": {"name": "r²SCAN", "program": "dft", "known_error": "On metals of V to Ni other than oxides and halides in our tests, it told rightly whether a magnet has a net moment or is an antiferromagnet in 82 of 96, made strong magnets' net moments 14% too large on average, and gave moments to 13 of 22 that have no magnetic order. Its competing phases and elements may have used any of our builds. Put on one zero, their energies agreed within 0.13 meV per atom in nine of ten, but about one magnetic run in fifty ended in another state."}, "notes": ["The moments are spins alone, and a site's is that within a sphere whose radius is about 0.4 of its atom's shortest bond.", "A label such as Co1 counts that element's sites, in the structure's order.", "Moments that are too large can reverse the polarisation's sign, as they do in iron.", "In our tests r²SCAN made most magnetic metals' net moments too large, a few by over half. A weak moment can be several times too large, and even a large one may not be real.", "Without a U, r²SCAN can turn an insulating sulfide or selenide with moments into a metal, as r²SCAN did GaV₄S₈ in our tests, though most such metals had no gap in HSE06 either."], "caution": "Some of these results are doubtful; see the notes after them.", "structure": {"cell": {"a": 6.252, "c": 15.881}, "sites": [["Co", "3a", 0, 0, 0], ["Co", "3a", 0, 0, 0.4999], ["Fe", "3a", 0, 0, 0.6906], ["Pd", "3a", 0, 0, 0.1932], ["Se", "9b", 0.0087, 0.3204, 0.0923], ["Se", "9b", 0.0174, 0.7033, 0.5965]], "relaxed_in": "r²SCAN", "starting_structure": "a calculated one from the Alexandria database"}, "values": {"magnetic_order": "ferromagnetic", "kind_of_order_is_decided_in_this_method": false, "net_moment_μB_per_formula_unit": 3.26, "magnetisation_T": 0.21, "site_moments_μB": {"Co1": 0.67, "Co2": 0.77, "Fe": 2.25, "Se1": -0.05, "Se2": -0.06}, "spin_polarisation_at_fermi_level_percent": -1, "list_of_orders": [{"order": "parallel spins", "energy_meV_per_magnetic_atom": 0}, {"order": "spins opposed in all of the Co2–Fe pairs at 3.03 Å, 2/3 of the Co1–Fe pairs at 3.63 Å and 1/3 of the Co1–Co2 pairs at 4.48 Å", "energy_meV_per_magnetic_atom": 7.3}, {"order": "Co opposed to Fe (spins opposed in all of the Co2–Fe pairs at 3.03 Å, all of the Co1–Fe pairs at 3.63 Å and none of the Co1–Co2 pairs at 4.48 Å)", "energy_meV_per_magnetic_atom": 10.5}]}, "ground_state": {"method": "r²SCAN", "program": "dft", "energy_above_hull_meV_per_atom": 115}, "notes_on_the_results": {"notes": ["By their coarse meshes of k-points, the list's energies can be several meV off.", "The polarisation is averaged over about 0.1 eV, and is negative since it favours the minority spin.", "The search of magnetic orders also led to another form, with space group P1 and 18.22 Å³ per atom, which is 4 meV per atom lower. That form is ferromagnetic, with moments of up to 2.84 μB within atomic spheres.", "The magnetic order is undecided, since the lowest states are too close to rank with confidence. One of them has opposed spins and no net moment, and the values are for another.", "This is the lowest state, but for one that is told of below, found from 26 collinear starts. The list's distances and energies, per Co or Fe atom, are from rougher runs with fewer k-points, on the structure relaxed from parallel spins. With the two compared states relaxed and with the full k-points, the best other state lies 0.6 meV per Co or Fe atom higher. The list leaves out further states, from +16.7 up.", "The best other state, which lay at +7.3 meV per Co or Fe atom in the rougher runs, has relaxed into a structure that differs from the ground state's by a strain of up to 1.8% and shifts of up to 0.05 Å. A start with parallel spins that is relaxed from there ends in another form, 4 meV per atom below the one whose results are given here. So the difference between the orders holds a change of structure, and isn't only a coupling of the spins."]}}